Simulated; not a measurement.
{"formula": "Ag3In(PO4)2", "space_group": "C2/m", "property": "elastic stiffness", "method": {"name": "r²SCAN, from the stresses under small strains with the atoms relaxed, at 0 K", "program": "dft", "known_error": "In our tests of r²SCAN on semiconductors and insulators without moments, the bulk modulus was typically 6% from the measured one (167 crystals), and the shear modulus 4%, mostly too high (57)."}, "notes": ["The remaining notes are on the crystal's structure and ground state.", "r²SCAN puts Cu's and Ag's filled d levels too high, so such a compound's gap is typically 0.8 to 1.5 eV too narrow, and can close."], "caution": "Some of these results are doubtful; see the notes after them.", "structure": {"cell": {"a": 8.731, "b": 5.52, "c": 7.36, "beta": 94.56}, "sites": [["Ag", "2a", 0, 0, 0], ["Ag", "4i", 0.338, 0, 0.83], ["In", "2c", 0, 0, 0.5], ["P", "4i", 0.3385, 0, 0.2926], ["O", "4i", 0.2383, 0, 0.4528], ["O", "4i", 0.2415, 0, 0.1089], ["O", "8j", 0.0545, 0.274, 0.7032]], "relaxed_in": "r²SCAN", "starting_structure": "a calculated one from the Materials Project"}, "values": {"bulk_modulus_GPa": null, "shear_modulus_GPa": null, "young_modulus_GPa": null, "poisson_ratio": null, "elastically_stable": null, "elastic_constants_GPa": null, "density_g_per_cm3": 5.9}, "ground_state": {"method": "r²SCAN", "program": "dft", "energy_above_hull_meV_per_atom": 5, "magnetic_order": "none"}, "notes_on_the_results": {"notes": ["A strain of about 1% moves atoms by up to 0.31 Å, too far for the stresses to be taken as linear in it, so there are no reliable elastic constants. The crystal is very soft along that motion, or unstable. Atoms of the site O3, counting that element's sites in the structure's order, move furthest, one of them roughly along [1−11], under the strain ε₂ = −1%, ε₄ = +1.5% (x along a and y in the plane of a and b).", "A linear fit to the stresses all the same gives, in GPa, C₁₁ = 145, C₁₂ = 75.0, C₁₃ = 74.5, C₂₂ = 141, C₂₃ = 88.2, C₃₃ = 89.6, C₄₄ = −19.0, C₅₅ = 12.4, C₆₆ = −33.6, C₁₅ = 20.7, C₂₅ = −3.7, C₃₅ = 22.1, C₄₆ = 60.3 (atoms relaxed under strains of about 1%, x along a and y in the plane of a and b). By those the crystal would be mechanically unstable. These numbers may be far off, and don't count as results."]}, "run_times": {"this_property": ["r²SCAN relaxation in a fixed cell for the elastic constants, 8 runs (14 atoms, 120 k-points): from 28 s (6 steps) to 3.4 min (9 steps) on 4 vCPUs, summing to 9.4 min."]}}